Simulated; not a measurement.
{"series": "Wet etching by water, with 3 further water molecules: SiF–CH₂SiH₃, with F or CH₂SiH₃ on the centre", "what_changes": "the number of CH₂SiH₃ groups on the centre", "about": "These values are gathered from the members' own records, and the series may have further members that aren't given here. A pair of members is compared in the methods that have both. The methods disagree on it if two put it in opposite orders, each by more than any stated margin, and it's otherwise too close to tell if one is within that margin. Signs are counted likewise. A percentage is null where the mean size is within the margin. Agreement between methods doesn't show that they're right.", "quantities": [{"quantity": "the free-energy barrier at 25 °C, in kJ/mol, as the largest rise from the separate reactants, their complex or an intermediate", "methods_and_checks": ["Each cluster is a free molecule, whose name gives the bond that breaks after a dash, or as atoms 1 and 2 of its SMILES, and one step's rate isn't a film's etch rate. The functionals' values are def2-TZVPD single points by PySCF 2.15.1, in SMD water unless another continuum is named, on B3LYP-D4's structures, which a learned potential proposed, and with B3LYP-D4's vibrations. Any CCSD(T) is Psi4 1.11's DLPNO, with MP2's correction to the basis limit and ωB97M-V's solvation. The separate reactants are the cluster alone, and the etchant with its waters, each at 1 mol/L but for water, which is pure. Every method's barrier is along the path whose top is the lowest found by ωB97M-V, though it may start from a minimum beside that path, and every method's highest free energy is on that same path, which needn't be the lowest by the other methods. These calculations missed their check against measurements. ωB97M-V's barriers are 13 kJ/mol (17%) off on average for molecules in water, and order 49 of 53 clearly different pairs rightly, but its differences are about as far off as the measured ones are large. Against films' etch rates it's 27 kJ/mol (30%) off for Si, Ge and their compounds, and 44 (54%) too low for metals' oxides. It orders only 24 of 35 clear pairs of films rightly, and wrongly makes nitride faster than silica in dilute HF, and Ge slower than Si in H₂O₂."], "members": [{"member": "SiF₃–CH₂SiH₃", "note": "Associative.", "ωB97M-V": 150.2, "PBE0-D3(BJ)": 146.0, "r²SCAN-D4": 131.9, "LC-ωPBE-D3(BJ)": 147.8, "CCSD(T)": 164.6, "ωB97M-V in C-PCM": 157.9}, {"member": "Si(CH₂SiH₃)F₂–CH₂SiH₃", "note": "Direct.", "ωB97M-V": 170.2, "PBE0-D3(BJ)": 164.7, "r²SCAN-D4": 152.3, "LC-ωPBE-D3(BJ)": 169.8, "ωB97M-V in C-PCM": 176.1}, {"member": "Si(CH₂SiH₃)₂F–CH₂SiH₃", "note": "Associative.", "ωB97M-V": 181.5, "PBE0-D3(BJ)": 177.3, "r²SCAN-D4": 169.5, "LC-ωPBE-D3(BJ)": 190.9, "ωB97M-V in C-PCM": 191.0}], "agreement": {"margin": 4.0, "all methods": {"on_each_member's_sign": {"agree": 3, "disagree": 0}, "on_each_pair's_order": {"agree": 3, "disagree": 0}}, "PBE0-D3(BJ) against ωB97M-V": {"on_each_member's_sign": {"agree": 3, "disagree": 0}, "on_each_pair's_order": {"agree": 3, "disagree": 0}, "mean_difference": -4.63, "mean_absolute_difference_as_percent_of_the_mean_size": 2.8, "mean_absolute_difference_in_changes_between_members_as_percent_of_their_mean_size": 4.2}, "r²SCAN-D4 against ωB97M-V": {"on_each_member's_sign": {"agree": 3, "disagree": 0}, "on_each_pair's_order": {"agree": 3, "disagree": 0}, "mean_difference": -16.1, "mean_absolute_difference_as_percent_of_the_mean_size": 9.6, "mean_absolute_difference_in_changes_between_members_as_percent_of_their_mean_size": 20.1}, "LC-ωPBE-D3(BJ) against ωB97M-V": {"on_each_member's_sign": {"agree": 3, "disagree": 0}, "on_each_pair's_order": {"agree": 3, "disagree": 0}, "mean_difference": 2.2, "mean_absolute_difference_as_percent_of_the_mean_size": 2.4, "mean_absolute_difference_in_changes_between_members_as_percent_of_their_mean_size": 37.7}, "ωB97M-V in C-PCM against ωB97M-V": {"on_each_member's_sign": {"agree": 3, "disagree": 0}, "on_each_pair's_order": {"agree": 3, "disagree": 0}, "mean_difference": 7.7, "mean_absolute_difference_as_percent_of_the_mean_size": 4.6, "mean_absolute_difference_in_changes_between_members_as_percent_of_their_mean_size": 11.5}}}, {"quantity": "the path's highest free energy above the separate reactants at 25 °C, in kJ/mol", "methods_and_checks": ["Each cluster is a free molecule, whose name gives the bond that breaks after a dash, or as atoms 1 and 2 of its SMILES, and one step's rate isn't a film's etch rate. The functionals' values are def2-TZVPD single points by PySCF 2.15.1, in SMD water unless another continuum is named, on B3LYP-D4's structures, which a learned potential proposed, and with B3LYP-D4's vibrations. Any CCSD(T) is Psi4 1.11's DLPNO, with MP2's correction to the basis limit and ωB97M-V's solvation. The separate reactants are the cluster alone, and the etchant with its waters, each at 1 mol/L but for water, which is pure. Every method's barrier is along the path whose top is the lowest found by ωB97M-V, though it may start from a minimum beside that path, and every method's highest free energy is on that same path, which needn't be the lowest by the other methods. These calculations missed their check against measurements. ωB97M-V's barriers are 13 kJ/mol (17%) off on average for molecules in water, and order 49 of 53 clearly different pairs rightly, but its differences are about as far off as the measured ones are large. Against films' etch rates it's 27 kJ/mol (30%) off for Si, Ge and their compounds, and 44 (54%) too low for metals' oxides. It orders only 24 of 35 clear pairs of films rightly, and wrongly makes nitride faster than silica in dilute HF, and Ge slower than Si in H₂O₂."], "members": [{"member": "SiF₃–CH₂SiH₃", "ωB97M-V": 150.2, "PBE0-D3(BJ)": 146.0, "r²SCAN-D4": 131.9, "LC-ωPBE-D3(BJ)": 147.8, "CCSD(T)": 164.6, "ωB97M-V in C-PCM": 157.9}, {"member": "Si(CH₂SiH₃)F₂–CH₂SiH₃", "ωB97M-V": 170.2, "PBE0-D3(BJ)": 164.7, "r²SCAN-D4": 152.3, "LC-ωPBE-D3(BJ)": 169.8, "ωB97M-V in C-PCM": 176.1}, {"member": "Si(CH₂SiH₃)₂F–CH₂SiH₃", "ωB97M-V": 181.5, "PBE0-D3(BJ)": 177.3, "r²SCAN-D4": 169.5, "LC-ωPBE-D3(BJ)": 190.9, "ωB97M-V in C-PCM": 191.0}], "agreement": {"margin": 4.0, "all methods": {"on_each_member's_sign": {"agree": 3, "disagree": 0}, "on_each_pair's_order": {"agree": 3, "disagree": 0}}, "PBE0-D3(BJ) against ωB97M-V": {"on_each_member's_sign": {"agree": 3, "disagree": 0}, "on_each_pair's_order": {"agree": 3, "disagree": 0}, "mean_difference": -4.63, "mean_absolute_difference_as_percent_of_the_mean_size": 2.8, "mean_absolute_difference_in_changes_between_members_as_percent_of_their_mean_size": 4.2}, "r²SCAN-D4 against ωB97M-V": {"on_each_member's_sign": {"agree": 3, "disagree": 0}, "on_each_pair's_order": {"agree": 3, "disagree": 0}, "mean_difference": -16.1, "mean_absolute_difference_as_percent_of_the_mean_size": 9.6, "mean_absolute_difference_in_changes_between_members_as_percent_of_their_mean_size": 20.1}, "LC-ωPBE-D3(BJ) against ωB97M-V": {"on_each_member's_sign": {"agree": 3, "disagree": 0}, "on_each_pair's_order": {"agree": 3, "disagree": 0}, "mean_difference": 2.2, "mean_absolute_difference_as_percent_of_the_mean_size": 2.4, "mean_absolute_difference_in_changes_between_members_as_percent_of_their_mean_size": 37.7}, "ωB97M-V in C-PCM against ωB97M-V": {"on_each_member's_sign": {"agree": 3, "disagree": 0}, "on_each_pair's_order": {"agree": 3, "disagree": 0}, "mean_difference": 7.7, "mean_absolute_difference_as_percent_of_the_mean_size": 4.6, "mean_absolute_difference_in_changes_between_members_as_percent_of_their_mean_size": 11.5}}}, {"quantity": "the free energy of the whole reaction with the neutral reagent, between separate molecules with no explicit water at 25 °C, in kJ/mol", "methods_and_checks": ["Each cluster is a free molecule, whose name gives the bond that breaks after a dash, or as atoms 1 and 2 of its SMILES, and one step's rate isn't a film's etch rate. The functionals' values are def2-TZVPD single points by PySCF 2.15.1, in SMD water unless another continuum is named, on B3LYP-D4's structures, which a learned potential proposed, and with B3LYP-D4's vibrations. Any CCSD(T) is Psi4 1.11's DLPNO, with MP2's correction to the basis limit and ωB97M-V's solvation. The separate reactants are the cluster alone, and the etchant with its waters, each at 1 mol/L but for water, which is pure.", "Against eight measured equilibria, ωB97M-V's net reactions are 28 kJ/mol (109%) too favourable for the four in which HF replaces a borate's OH, and 6 (47%) off on average for the rest."], "members": [{"member": "SiF₃–CH₂SiH₃", "ωB97M-V": -81.6, "PBE0-D3(BJ)": -76.3, "r²SCAN-D4": -86.6, "LC-ωPBE-D3(BJ)": -75.0, "CCSD(T)": -84.2, "ωB97M-V in C-PCM": -88.9}, {"member": "Si(CH₂SiH₃)F₂–CH₂SiH₃", "ωB97M-V": -94.1, "PBE0-D3(BJ)": -87.2, "r²SCAN-D4": -97.6, "LC-ωPBE-D3(BJ)": -86.7, "CCSD(T)": -93.6, "ωB97M-V in C-PCM": -100.7}, {"member": "Si(CH₂SiH₃)₂F–CH₂SiH₃", "ωB97M-V": -97.0, "PBE0-D3(BJ)": -89.0, "r²SCAN-D4": -101.2, "LC-ωPBE-D3(BJ)": -87.9, "CCSD(T)": -96.1, "ωB97M-V in C-PCM": -104.1}], "agreement": {"margin": 4.0, "all methods": {"on_each_member's_sign": {"agree": 3, "disagree": 0}, "on_each_pair's_order": {"agree": 2, "disagree": 0, "too_close_to_tell": 1}}, "PBE0-D3(BJ) against ωB97M-V": {"on_each_member's_sign": {"agree": 3, "disagree": 0}, "on_each_pair's_order": {"agree": 2, "disagree": 0, "too_close_to_tell": 1}, "mean_difference": 6.73, "mean_absolute_difference_as_percent_of_the_mean_size": 7.4, "mean_absolute_difference_in_changes_between_members_as_percent_of_their_mean_size": 17.5}, "r²SCAN-D4 against ωB97M-V": {"on_each_member's_sign": {"agree": 3, "disagree": 0}, "on_each_pair's_order": {"agree": 2, "disagree": 0, "too_close_to_tell": 1}, "mean_difference": -4.23, "mean_absolute_difference_as_percent_of_the_mean_size": 4.7, "mean_absolute_difference_in_changes_between_members_as_percent_of_their_mean_size": 9.7}, "LC-ωPBE-D3(BJ) against ωB97M-V": {"on_each_member's_sign": {"agree": 3, "disagree": 0}, "on_each_pair's_order": {"agree": 2, "disagree": 0, "too_close_to_tell": 1}, "mean_difference": 7.7, "mean_absolute_difference_as_percent_of_the_mean_size": 8.5, "mean_absolute_difference_in_changes_between_members_as_percent_of_their_mean_size": 16.2}, "CCSD(T) against ωB97M-V": {"on_each_member's_sign": {"agree": 3, "disagree": 0}, "on_each_pair's_order": {"agree": 2, "disagree": 0, "too_close_to_tell": 1}, "mean_difference": -0.4, "mean_absolute_difference_as_percent_of_the_mean_size": 1.5, "mean_absolute_difference_in_changes_between_members_as_percent_of_their_mean_size": 22.7}, "ωB97M-V in C-PCM against ωB97M-V": {"on_each_member's_sign": {"agree": 3, "disagree": 0}, "on_each_pair's_order": {"agree": 2, "disagree": 0, "too_close_to_tell": 1}, "mean_difference": -7.0, "mean_absolute_difference_as_percent_of_the_mean_size": 7.7, "mean_absolute_difference_in_changes_between_members_as_percent_of_their_mean_size": 4.5}}}]}